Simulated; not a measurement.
{"formula": "Cs2CePuSe4", "space_group": "P2/m", "property": "electric field gradients and quadrupole couplings", "method": {"name": "r²SCAN+rVV10", "program": "dft", "known_error": "In our tests on 74 crystals, none a known magnet or with a U, 83 quadrupole couplings lay typically 10% from the measured ones, but small ones can be far off, and in four salts with nearly degenerate d orbitals Fe's Mössbauer splittings were mostly 1.6 to 3 times too large."}, "notes": ["The gradients are for atoms at rest. Vzz is the tensor's principal value of largest size. A coupling is the size of eQVzz/h, for the isotope's tabulated quadrupole moment Q (Stone, IAEA, INDC(NDS)-0833, 2021). A site's number counts its element's sites in the structure's order.", "Spin–orbit coupling is left out, which can move the gradients at and beside Ce and Pu. In our tests it moved some heavy elements' by next to nothing, and Bi's in Bi₂Se₃ by over half.", "The gradients are those of the magnetic state, whose order, uneven filling of the orbitals or slight distortion can give a site a gradient or an asymmetry that the structure's symmetry forbids. Where it makes a site's atoms differ, the largest is given. An NQR line leaves out the hyperfine field of that order, which would split it.", "The remaining notes are on the crystal's structure and ground state.", "r²SCAN leaves the 4f electron of trivalent Ce at the Fermi level, which can make an insulator a metal. A partly filled 4f shell has several states in r²SCAN, and a calculation can end in one that is up to 0.1 eV per atom above the lowest.", "A partly filled 5f shell has several states in r²SCAN, and a calculation can end in one that is up to 0.1 eV per atom above the lowest, with another gap and another ranking of the magnetic orders.", "r²SCAN puts the filled 5f levels of plutonium too high and the empty ones too low, so the real gap may be much wider than r²SCAN's.", "r²SCAN+rVV10 can choose the wrong magnetic order, or give one to a crystal that really has none."], "caution": "The crystal's structure or ground state is in some doubt; see the notes after the results.", "values": {"sites": {"Cs1": {"Vzz_1e21_V_per_m2": -12.5, "asymmetry": 0.05, "Vzz_axis": "at 44° to its shortest bond (to Se)", "isotope": "133Cs", "quadrupole_coupling_size_MHz": 1.03, "highest_NQR_line_MHz": 0.222}, "Cs2": {"Vzz_1e21_V_per_m2": -13.0, "asymmetry": 0.03, "Vzz_axis": "at 44° to its shortest bond (to Se)", "isotope": "133Cs", "quadrupole_coupling_size_MHz": 1.08, "highest_NQR_line_MHz": 0.231}, "Ce": {"Vzz_1e21_V_per_m2": null}, "Pu": {"Vzz_1e21_V_per_m2": null}, "Se1": {"Vzz_1e21_V_per_m2": 1.02, "asymmetry": 0.03}, "Se2": {"Vzz_1e21_V_per_m2": -1.88, "asymmetry": 0.07}}}, "structure": {"cell": {"a": 7.589, "b": 4.364, "c": 8.673, "beta": 106.98}, "sites": [["Cs", "1a", 0, 0, 0], ["Cs", "1e", 0.5, 0.5, 0], ["Ce", "1f", 0, 0.5, 0.5], ["Pu", "1g", 0.5, 0, 0.5], ["Se", "2m", 0.2336, 0, 0.691], ["Se", "2n", 0.2738, 0.5, 0.3114]], "relaxed_in": "r²SCAN+rVV10", "starting_structure": "a calculated one from the Alexandria database"}, "ground_state": {"method": "r²SCAN+rVV10", "program": "dft", "energy_above_hull_meV_per_atom": 2, "magnetic_order": "antiferromagnetic"}, "notes_on_the_results": {"notes": ["In 10²¹ V/m², Vzz comes out as +4.05 (asymmetry 0.14) at Ce and +10.7 (asymmetry 0.51) at Pu. That isn't given as a value, since the f shell may be partly filled, and this calculation can't be relied on for which of its orbitals are filled.", "The remaining notes are on the crystal's structure and ground state.", "The ground state's moments on plutonium are the spins alone, without the orbital moments that spin–orbit coupling brings. The real moments on plutonium, and their order, may be quite different, or they may vanish.", "The ground state's band edges weren't searched for again with spin–orbit coupling, so its gap with that may be too wide."]}, "run_times": {"this_property": ["r²SCAN+rVV10 single point with electric field gradients, with its SCF unconverged (32 atoms, 40 k-points, spin-polarised): 24 min on 16 vCPUs (Intel Xeon).", "r²SCAN+rVV10 single point with electric field gradients (32 atoms, 40 k-points, spin-polarised): 26 min on 16 vCPUs (Intel Xeon).", "Together these used 14 vCPU-hours."]}}